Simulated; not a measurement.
{"formula": "CdGe0.375Si0.625P2", "space_group": "I-42d", "property": "random alloy", "of": {"alloy": "CdGe1-xSixP2", "x": 0.625}, "method": {"name": "r²SCAN on a special quasirandom cell of 128 atoms, at 0 K and without the entropy of mixing; the gap is HSE06's without spin–orbit coupling, self-consistent on one k-point, plus what a dense mesh adds in the end members, and with degenerate band edges averaged", "program": "The DFT code, and icet 4.0 for the arrangement", "known_error": "In our tests on 14 alloys of tetrahedral semiconductors, the gap (with spin–orbit coupling, where that was calculated) was on average 0.2 eV narrower than the measured one (mostly at low temperature); outside the nitrides the bowing was on average 0.1 eV off, and usually too small; and six alloys' interaction parameters lay on average 0.03 eV from those fitted to phase diagrams, usually above."}, "notes": ["The distances are means over each shared site's 4 nearest atoms.", "The formation energy is relative to hcp Cd, diamond Si, diamond Ge and black P (measured enthalpies usually start from red P or else from white P, which lies higher)."], "values": {"band_gap_eV": 2.01, "band_gap_with_spin_orbit_eV": 2.01, "gap_type": "direct", "valence_top_at": "Γ", "conduction_bottom_at": "Γ", "bowing_at_this_x_eV": 0.07, "end_members_gaps_in_this_structure_eV": {"CdGeP2": 1.67, "CdSiP2": 2.01}, "mixing_energy_meV_per_atom": 1.0, "interaction_parameter_eV_per_shared_site": 0.018, "formation_energy_eV_per_atom": -0.244, "density_g_per_cm3": 4.19, "volume_Å3_per_atom": 21.69, "volume_above_vegards_law_percent": 0.0, "mean_nearest_neighbour_distances_Å": {"Ge–P": 2.33, "Si–P": 2.26}}, "structure": {"cell": {"a": 5.719, "c": 10.608}, "sites": [["Cd", "4a", 0, 0, 0], [{"Ge": 0.375, "Si": 0.625}, "4b", 0, 0, 0.5], ["P", "8d", 0.2914, 0.25, 0.125]], "relaxed_in": "r²SCAN", "starting_structure": "one between the relaxed CdGeP2 and CdSiP2, both begun in the structure of CdGeP2, which is a measured one from the Crystallography Open Database"}, "ground_state": {"method": "r²SCAN", "program": "dft", "energy_above_hull_meV_per_atom": 1}, "notes_on_the_results": {"notes": ["Two conduction states at Γ cross in this series. One is zinc blende's s-like state, which is the lower of the two in CdGeP2. The cations' order folds the other to Γ from zinc blende's zone boundary, and it's the lower in CdSiP2, whose least gap needn't be at Γ. This cell's edge is the folded one, by an unfolding of its semilocal levels onto zinc blende, with the shift that HSE06 gives them in the end members. So its gap at Γ is direct only by folding, and probably absorbs light weakly. The bowing is taken between the end members' HSE06 gaps to that same state, which are 2.05 eV in CdGeP2 and 2.01 in CdSiP2.", "The structure is the supercell's average, in CdGeP2's symmetry, and the atoms lie up to 0.09 Å from its sites. A learned potential took the relaxation's first steps, and DFT finished it."]}, "run_times": {"this_property": ["r²SCAN single point, 3 runs (8 atoms): from 6 s (75 k-points, spin-polarised) to 13 s (128 k-points) on 4 vCPUs (AMD EPYC), summing to 25 s.", "r²SCAN relaxation (8 atoms, 75 k-points, 4 steps): 6 s on 4 vCPUs (AMD EPYC).", "r²SCAN single point with band energies, 2 runs (8 atoms, 75 k-points): 4 s (bands at 3 k-points) and 6 s (bands at 38 k-points) on 4 vCPUs (AMD EPYC).", "The learned potential PET-MAD, first guess at the structure, which DFT may not use (8 atoms): 18 s on 4 vCPUs (AMD EPYC).", "r²SCAN single point, 3 runs (8 atoms): from 7 s (75 k-points, spin-polarised) to 9 s (245 k-points) on 4 vCPUs (AMD EPYC), summing to 24 s.", "r²SCAN relaxation (8 atoms, 75 k-points, 4 steps): 8 s on 4 vCPUs (AMD EPYC).", "r²SCAN relaxation (128 atoms, 2×2×2 k-mesh, 4 steps): 2.4 min on 16 vCPUs (AMD EPYC).", "r²SCAN single point with band energies, 4 runs (8 atoms): from 4 s (16 k-points, bands at 4 k-points) to 9 s (75 k-points, bands at 38 k-points) on 4 vCPUs (AMD EPYC), summing to 25 s.", "r²SCAN single point with band energies (128 atoms, 1 k-point, bands at 1 k-point): 26 s on 16 vCPUs (AMD EPYC).", "The learned potential PET-MAD, relaxations of the shaken end members, with the choice of their supercell (128 atoms): 70 s on 4 vCPUs (Intel Xeon).", "HSE06 single point with band energies, 4 runs (8 atoms, bands at 4 k-points): from 17 s (75 k-points) to 19 s (16 k-points) on 16 vCPUs (AMD EPYC), summing to 72 s.", "icet and the learned potential PET-MAD, search for a special quasirandom structure, and its relaxation to start DFT from (128 atoms): 64 s on 4 vCPUs (Intel Xeon).", "r²SCAN+SOC single point with band energies, 2 runs (8 atoms, 16 k-points, bands at 4 k-points): 9 to 13 s each on 4 vCPUs (AMD EPYC).", "HSE06 single point with unfolded bands (128 atoms, 1 k-point, bands at 1 k-point): 18 min on 32 vCPUs (AMD EPYC).", "HSE06 single point with unfolded bands, 2 runs (8 atoms, 16 k-points, bands at 2 k-points): 1.9 to 2.0 min each on 16 vCPUs (Intel Xeon).", "r²SCAN single point with unfolded bands, 3 runs (bands at 2 k-points): from 7 s (8 atoms, 16 k-points) to 4.8 min (128 atoms, 1 k-point) on 16 vCPUs (Intel Xeon), summing to 5.1 min.", "Together these used 14 vCPU-hours.", "Its runs, timed or not, include those on its pure end members."]}}